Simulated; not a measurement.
{"material": "amorphous In₇₉Sn₂₁ oxide", "family": "amorphous oxide semiconductors", "design": {"base": "In", "second": "Sn", "second_percent": 21, "third": null, "third_percent": 0, "fourth": null, "fourth_percent": 0}, "nominal_atomic_percent": {"In": 30.33, "O": 61.61, "Sn": 8.06}, "method": "One cell of this glass, which learned potentials quenched from the melt and DFT then relaxed. One cell's values scatter about the glass's. Springs kept the hot anions from pairing. So fast a quench leaves more disorder than a real glass has, and the composition may really crystallise or unmix. VASP then calculated the cells in r²SCAN+rVV10 at one k-point, without spin. A cell counts as relaxed if no force is over 0.15 eV/Å. A learned potential proposes how the ions follow a strain or a field, and directions in which it slides are pinned. That can leave one cell's modulus a fifth too high. The moduli are Voigt's averages, an upper bound. Neighbours are counted within 1.32 times the cation's usual distance to its three nearest anions, and their means are over the cations. The mean bond length averages each kind of bond's median. The formation energy is from the elements' crystals and molecules, whose runs had their own cutoff and k-meshes, with no correction. The electrons' responses are plain r²SCAN's. ε∞ is from our DFT code, by perturbation theory on a 3×3×3 mesh, with the cells as VASP had relaxed them. The ions' part of κ is VASP's, with Born charges from a finite field at one k-point. The spectrum is VASP's, of independent electrons on a 3×3×3 mesh, with the empty bands raised by HSE06's shift. Tauc's line is fitted where α is 30,000 to 200,000 per cm, and no gap is given where it ends well below the cells' lowest transitions. The index is at 633 nm, from our DFT code's ε∞, with that spectrum's dispersion.", "check_against_measurements": {"summary": "Against measurements on dense films and bulk glasses of oxides and oxynitrides, this method's mean error, and its root-mean-square error in a change, were: density 1% low and 5% (45 cases); Young's modulus 18% low and 21% (29 cases); index 1% high and 3% (34 cases); dielectric constant κ 3% low and 37% (76 cases); Tauc gap 13% low and 23% (31 cases, and 1 with no value). Over amorphous materials of all sorts, they were 1% high and 2% for 50 bond lengths, and 1% high and 13% for 53 coordination numbers. No formation energy or thermal conductivity was compared. Those cases had ε∞ from VASP's finite field at one k-point, so the index and κ with our DFT code's ε∞ haven't been compared with measurements.", "properties": {"density": {"bar": "met", "least_change_taken_as_resolved": "12%"}, "Young's modulus": {"bar": "missed, with an error in a change of 21% (23% among films), against a bar of 11% and 64% for predicting no change", "least_change_taken_as_resolved": "26%"}, "refractive index": {"bar": "missed, with an error in a change of 4.1% among films, against a bar of 3.5% and 19% for predicting no change", "least_change_taken_as_resolved": "7%"}, "dielectric constant κ": {"bar": "missed, with an error in a change of 37% (45% among films), against a bar of 15% and 90% for predicting no change", "least_change_taken_as_resolved": "57%"}, "mean bond length": {"bar": "missed, with an error in a change of 2.7% among films, against a bar of 2% and 22% for predicting no change", "least_change_taken_as_resolved": "4%"}, "mean coordination number": {"bar": "missed, with an error in a change of 13% (15% among films), against a bar of 10% and 69% for predicting no change", "least_change_taken_as_resolved": "17%"}}}, "atoms_in_the_cell": {"In": 30, "O": 61, "Sn": 8}, "density_g_per_cm3": 6.691, "youngs_modulus_gpa": 99.148, "mean_coordination": 5.605, "mean_bond_length_angstrom": 2.129, "formation_energy_ev_per_atom": -1.764, "static_dielectric_constant": 15.903, "refractive_index": 2.174, "bulk_modulus_gpa": 113.721, "shear_modulus_gpa": 36.594, "electronic_dielectric_constant": 4.449, "hse06_gap_between_levels_at_gamma_ev": 1.749, "failures": [], "structure_from_the_learned_potential": {"cubic_cell_side_angstrom": 11.013, "positions_angstrom": {"In": [[1.75, 2.639, 9.458], [7.331, 4.787, 7.6], [7.719, 7.684, 5.436], [10.205, 6.896, 7.441], [8.716, 1.23, 9.921], [9.905, 4.6, 4.499], [2.465, 0.837, 6.775], [3.919, 2.752, 3.971], [9.822, 2.162, 6.838], [5.997, 0.803, 1.029], [10.03, 4.52, 9.575], [3.89, 7.293, 0.664], [4.623, 5.557, 5.676], [3.067, 10.33, 9.783], [7.906, 10.401, 7.265], [2.955, 8.478, 7.058], [5.24, 1.777, 8.45], [10.997, 9.821, 7.832], [3.821, 5.83, 9.013], [2.827, 8.792, 3.289], [1.951, 5.803, 3.382], [7.031, 5.99, 10.526], [6.572, 8.776, 1.862], [10.878, 8.802, 4.953], [0.149, 10.475, 1.447], [5.166, 10.603, 5.162], [9.028, 8.895, 10.557], [7.793, 3.479, 1.737], [6.11, 5.79, 3.115], [8.2, 0.384, 3.788]], "O": [[1.993, 10.152, 8.005], [5.514, 1.512, 4.58], [0.563, 10.768, 5.823], [6.124, 3.147, 7.099], [10.569, 2.433, 4.886], [2.642, 3.923, 2.633], [5.727, 7.698, 10.8], [4.494, 8.653, 2.103], [8.094, 1.065, 5.854], [8.001, 2.454, 3.524], [0.093, 3.033, 10.67], [1.619, 9.675, 0.089], [6.869, 9.571, 5.657], [4.791, 10.568, 10.884], [8.524, 5.217, 2.913], [9.562, 6.653, 5.345], [1.262, 7.669, 4.034], [2.744, 4.161, 8.488], [8.657, 5.97, 8.699], [4.95, 2.317, 2.097], [4.526, 0.552, 6.894], [5.765, 4.17, 4.355], [8.527, 3.89, 5.992], [7.291, 9.951, 0.297], [4.461, 9.163, 8.51], [6.508, 10.654, 2.866], [10.479, 8.218, 1.195], [10.643, 8.247, 9.286], [2.068, 7.193, 1.602], [0.893, 4.992, 5.069], [1.54, 10.403, 2.993], [7.886, 1.689, 0.758], [5.837, 5.292, 9.035], [3.598, 9.283, 5.206], [8.129, 7.296, 0.752], [3.692, 5.28, 0.055], [2.712, 7.498, 9.816], [6.852, 0.38, 8.879], [0.129, 5.053, 7.819], [6.504, 6.222, 6.24], [3.317, 6.427, 7.049], [0.009, 5.949, 10.869], [0.835, 8.083, 6.794], [9.997, 10.433, 3.547], [0.997, 2.407, 7.376], [9.355, 8.938, 6.525], [9.966, 10.782, 10.807], [8.92, 2.944, 8.659], [4.062, 6.303, 3.765], [0.261, 1.615, 2.224], [8.678, 4.697, 0.24], [0.065, 4.861, 2.404], [3.154, 1.271, 8.93], [9.665, 0.378, 8.091], [7.725, 8.824, 8.81], [3.386, 3.881, 5.736], [2.483, 1.42, 4.73], [6.102, 4.8, 1.27], [2.603, 2.604, 0.368], [5.494, 2.48, 10.409], [7.014, 7.567, 3.464]], "Sn": [[1.705, 4.329, 6.754], [0.636, 0.884, 4.124], [0.99, 7.727, 10.865], [9.695, 6.149, 1.427], [4.395, 3.554, 0.656], [6.935, 2.734, 5.273], [6.046, 9.474, 9.688], [1.053, 3.271, 1.482]]}}, "structure_relaxed_by_dft": {"cubic_cell_side_angstrom": 11.005, "positions_angstrom": {"In": [[1.735, 2.637, 9.44], [7.342, 4.74, 7.609], [7.698, 7.672, 5.485], [10.2, 6.882, 7.438], [8.719, 1.251, 9.925], [9.875, 4.583, 4.498], [2.457, 0.839, 6.764], [3.921, 2.764, 3.952], [9.821, 2.141, 6.813], [5.991, 0.803, 1.016], [10.021, 4.518, 9.576], [3.905, 7.29, 0.642], [4.622, 5.532, 5.692], [3.06, 10.315, 9.768], [7.89, 10.412, 7.251], [2.945, 8.462, 7.057], [5.217, 1.779, 8.44], [10.975, 9.811, 7.836], [3.836, 5.818, 8.995], [2.847, 8.738, 3.293], [1.933, 5.787, 3.388], [7.042, 6.012, 10.485], [6.604, 8.781, 1.884], [10.883, 8.823, 4.951], [0.177, 10.452, 1.445], [5.164, 10.599, 5.153], [9.023, 8.9, 10.554], [7.743, 3.512, 1.722], [6.095, 5.82, 3.126], [8.264, 0.475, 3.692]], "O": [[1.978, 10.148, 7.996], [5.505, 1.513, 4.555], [0.558, 10.783, 5.816], [6.103, 3.132, 7.081], [10.555, 2.408, 4.85], [2.636, 3.923, 2.625], [5.721, 7.686, 10.731], [4.532, 8.616, 2.107], [8.081, 1.036, 5.802], [8.011, 2.527, 3.516], [0.071, 3.014, 10.661], [1.615, 9.65, 0.08], [6.736, 9.474, 5.808], [4.783, 10.558, 10.867], [8.507, 5.245, 2.92], [9.516, 6.6, 5.393], [1.229, 7.656, 4.013], [2.78, 4.128, 8.478], [8.645, 5.968, 8.705], [4.965, 2.335, 2.085], [4.512, 0.55, 6.887], [5.763, 4.175, 4.342], [8.525, 3.856, 6.0], [7.28, 9.952, 0.297], [4.446, 9.13, 8.507], [6.548, 10.66, 2.878], [10.478, 8.203, 1.209], [10.632, 8.229, 9.281], [2.085, 7.168, 1.596], [0.874, 4.972, 5.073], [1.586, 10.377, 2.984], [7.888, 1.699, 0.782], [5.837, 5.238, 9.034], [3.574, 9.281, 5.207], [8.112, 7.308, 0.766], [3.673, 5.281, 0.043], [2.7, 7.476, 9.786], [6.844, 0.396, 8.875], [0.168, 5.073, 7.859], [6.492, 6.189, 6.273], [3.276, 6.397, 7.039], [0.01, 5.927, 10.878], [0.83, 8.075, 6.788], [10.02, 10.435, 3.499], [0.986, 2.42, 7.361], [9.341, 8.964, 6.481], [9.957, 10.787, 10.814], [8.901, 2.955, 8.643], [4.041, 6.308, 3.792], [0.298, 1.602, 2.204], [8.665, 4.707, 0.243], [0.054, 4.844, 2.402], [3.14, 1.267, 8.93], [9.654, 0.391, 8.092], [7.742, 8.824, 8.802], [3.377, 3.868, 5.724], [2.5, 1.425, 4.716], [6.077, 4.842, 1.266], [2.599, 2.62, 0.352], [5.492, 2.473, 10.402], [7.025, 7.584, 3.501]], "Sn": [[1.716, 4.346, 6.758], [0.671, 0.881, 4.102], [0.994, 7.698, 10.857], [9.681, 6.151, 1.438], [4.392, 3.564, 0.644], [6.919, 2.728, 5.263], [6.044, 9.47, 9.662], [1.049, 3.275, 1.468]]}}, "run_times": ["melt and quench on the learned potential PET-MAD-S 1.6, 3 runs (99 atoms): 3,208 to 3,982 s each on 16 vCPUs (AMD EPYC, Intel Xeon).", "r²SCAN response to a field in our DFT code, 4 runs (99 atoms): 31 to 34 s each on one H100."]}